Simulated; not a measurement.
{"formula": "Cr3S4", "space_group": "P6_3/m", "property": "electric field gradients and quadrupole couplings", "method": {"name": "r²SCAN", "program": "dft", "known_error": "In our tests on 74 crystals, none a known magnet or with a U, 83 quadrupole couplings lay typically 10% from the measured ones, but small ones can be far off, and in four salts with nearly degenerate d orbitals Fe's Mössbauer splittings were mostly 1.6 to 3 times too large."}, "notes": ["The gradients are for atoms at rest. Vzz is the tensor's principal value of largest size. A coupling is the size of eQVzz/h, for the isotope's tabulated quadrupole moment Q (Stone, IAEA, INDC(NDS)-0833, 2021). A site's number counts its element's sites in the structure's order.", "The remaining notes are on the crystal's structure and ground state.", "A non-collinear magnetic order, of which none was calculated, may be lower.", "Without a U, r²SCAN can turn an insulating sulfide or selenide with moments into a metal, as r²SCAN did GaV₄S₈ in our tests, though most such metals had no gap in HSE06 either.", "r²SCAN can give a metal moments that are too large, or that the real one lacks, and can choose the wrong order.", "r²SCAN's large moments on Cr made several metals' volumes over 5% too large in our tests."], "caution": "Some of these results are doubtful; see the notes after them.", "structure": {"cell": {"a": 9.25, "c": 3.487}, "sites": [["Cr", "6h", 0.4825, 0.1323, 0.25], ["S", "2c", "1/3", "2/3", 0.25], ["S", "6h", 0.3555, 0.3131, 0.25]], "relaxed_in": "r²SCAN", "starting_structure": "a guess, made by putting other elements into another crystal's structure, and relaxing or resizing it with learned potentials"}, "values": {"sites": {"Cr": {"Vzz_1e21_V_per_m2": -2.09, "asymmetry": 0.08, "isotope": "53Cr", "quadrupole_coupling_size_MHz": 7.58, "highest_NQR_line_MHz": 3.8}, "S1": {"Vzz_1e21_V_per_m2": 3.85, "asymmetry": 0.09, "Vzz_axis": "along c", "isotope": "33S", "quadrupole_coupling_size_MHz": 6.46, "highest_NQR_line_MHz": 3.24}, "S2": {"Vzz_1e21_V_per_m2": -2.32, "asymmetry": 0.87, "Vzz_axis": "at right angles to c (towards a neighbouring Cr)", "isotope": "33S", "quadrupole_coupling_size_MHz": 3.89, "highest_NQR_line_MHz": 2.17}}}, "ground_state": {"method": "r²SCAN", "program": "dft", "energy_above_hull_meV_per_atom": 60, "magnetic_order": "antiferromagnetic"}, "notes_on_the_results": {"notes": ["By Löwdin's projections, S1's p orbital along the axis of Vzz holds 1.55 electrons, and the two across it 1.60 each on average; S2's p orbital along the axis of Vzz holds 1.60 electrons, and the two across it 1.53 each on average. These counts move charge from anions to cations, so they compare only between sites with like neighbours, and to about 0.03 electron. In our tests an imbalance of under 0.2 electron followed the gradient poorly.", "At Cr, a coarser mesh of k-points may change the gradient by up to a quarter, or by 0.04 × 10²¹ V/m² where it is small.", "The gradients are those of the magnetic state, whose order, uneven filling of the orbitals or slight distortion can give a site a gradient or an asymmetry that the structure's symmetry forbids. Where it makes a site's atoms differ, the largest is given. Vzz runs from −2.32 to +2.17 at S2 and from −2.09 to −1.57 at Cr. An NQR line leaves out the hyperfine field of that order, which would split it.", "Where the asymmetry is near 1, Vzz's sign and axis say little.", "The remaining notes are on the crystal's structure and ground state.", "The crystal lies 60 meV per atom above another structure of this formula, one from the Materials Project in space group C2/m.", "In its magnetic order, a distortion strains the crystal by up to 0.6% and shifts atoms by up to 0.03 Å, which is averaged out in the structure that is given."]}, "run_times": {"this_property": ["r²SCAN single point with electric field gradients, 2 runs (14 atoms, spin-polarised): 78 s (336 k-points) and 2.2 min (704 k-points) on 16 vCPUs (AMD EPYC).", "r²SCAN single point (14 atoms, 504 k-points, spin-polarised): 1.9 min on 16 vCPUs (AMD EPYC).", "Together these used 86 vCPU-minutes."]}}